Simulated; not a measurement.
{"material": "amorphous SiO₂/largely crystalline HfO₂ with an oxide layer of 50% Al and 50% Dy, at 3.6×10¹⁴ cations/cm²", "family": "thinner and thicker dipole layers between amorphous silica and largely crystalline hafnia", "design": {"dopant": "Al", "codopant": "Dy", "share": 50, "cations": 4}, "added_cations_1e14_per_cm2": {"Al": 1.81, "Dy": 1.81}, "method": "Learned potentials made this structure. NEP89 quenched the two films, and PET-MAD relaxed them, and then, with every mass set to 25 u, melted the middle of the stack at 5000 K, held it at 3200 K for 4.5 ps, cooled it to 1400 K in 9 ps and then to 100 K, and relaxed it. r²SCAN in our DFT code at 500 eV (PAW, Γ point, dipole correction) then relaxed it for up to 12 steps, towards 0.12 eV/Å. Atoms tagged 0 stayed where the potentials put them, and those tagged 2 moved as one body. The undoped stacks' and crystalline oxides' values were calculated beforehand in our DFT code, with the same PAW files. A threshold shift is the vacuum step of a blank, which is the same stack with a layer of HfO₂, less this stack's. The learned potential is poor for open 4f shells, so it melted Y in place of Dy, and only the DFT relaxation tells the two apart. There Dy is trivalent, with its 4f electrons held in the core, so their levels are left out of the gap. The blank's layer has as many cations as this one. What HSE06 adds to the blank is taken from a blank with eight. No cell was tested for whether bonds still join the silica to the hafnia.", "check_against_measurements": "At this dose the method failed its check. With La, Al and Y, mean shifts from the blank were 0.165 V off, where predicting no shift gives 0.166, though the three came out in the measured order. From the stack with no layer, which wasn't the check's zero, they were 0.05 V off. The measured values were interpolated or scaled from other doses, and the other elements and quantities are unchecked at this one. Measured with Al alone, in other stacks: +40 mV for each 10¹⁴/cm² (Suarez-Segovia et al., IEEE Electron Device Letters), and +0.12 V for 0.56 nm of its oxide (Zheng et al., IEEE Transactions on Electron Devices, 2022). Measured with Dy alone, in other stacks: about −0.25 V from a 1 nm cap, of which an unknown share reached the interface (Van Elshocht et al., Journal of Vacuum Science and Technology B 27, 209, 2009).", "limits": "There is no silicon channel, gate metal or fixed charge, and the layer was put at the interface by hand. The potentials have no explicit long-range electrostatics. PET-MAD's energies favour large dipoles more than r²SCAN's do, so it probably exaggerates differences between layers. The slab's free faces can set its gap. The melt's height is fixed by an assumed volume for each oxide, which the added thickness mostly repeats.", "note": "This is one small glass. Its step scatters from glass to glass by 0.6 to 1.2 V, depending on the layer, so only the mean of many is a prediction. A state's shares are as our DFT code divides it among the atoms, and another division would give other shares.", "caution": "Some of these results are doubtful; see the notes after them.", "zero_of_the_shifts": "The blank only adds HfO₂ to HfO₂, which should shift nothing, yet its vacuum step lies 0.21 ± 0.05 V from that of the stack with no layer, for an unknown cause. So the zero of these shifts is unsure by about that much, and those from the blank were mostly more negative than the measured ones. This layer's mean shift is negative from the blank and positive from the stack with no layer, so the calculation doesn't show which way it moves a threshold.", "threshold_shift_of_all_cells_V": {"mean": -0.112, "standard_error": 0.088, "cells": 124, "mean_from_the_stack_with_no_layer": 0.103}, "r2SCAN": {"vacuum_step_hafnia_less_silica_eV": -0.459, "slab_gap_eV": 4.285, "highest_filled_state_shares": {"O": 0.95, "Si": 0.0, "Hf": 0.05, "Al": 0.0, "Dy": 0.0}, "lowest_empty_state_shares": {"O": 0.58, "Si": 0.09, "Hf": 0.31, "Al": 0.01, "Dy": 0.01}, "threshold_shift_V": -0.812, "largest_force_left_eV_per_angstrom": 0.074, "dopants": {"Al": {"effective_coordination_number": 3.94, "oxygen_bond_angstrom": 1.759, "share_of_its_oxygens_on_Si": 0.75, "share_of_its_oxygens_on_Hf": 0.38}, "Dy": {"effective_coordination_number": 4.69, "oxygen_bond_angstrom": 2.227, "share_of_its_oxygens_on_Si": 0.67, "share_of_its_oxygens_on_Hf": 0.56}}, "Si_O_Si_bridges": 40, "oxygens_on_one_Si": 16, "O_O_bonds": 0}, "structure_from_the_learned_potentials": {"cell_angstrom": [10.5, 10.5, 28.0], "elements": "O O Si Si O O O O O Si O O O Si Si Si O O Si O Si O O Si O Si O Si O O O O O O O Si Si O Si O Si Si Si O O O Si Si O Si O O O O Si O O Si O O O O O O Si O O O O O Si O Hf O O O O Hf Hf Hf O O O O O Hf O Hf O Hf O O O O Hf Hf O O Hf O O O Hf Hf Hf O O O O Hf O O Hf O O Hf Hf O O O O O O O O Hf O Hf O O O O Hf O O O Hf Hf O Hf O O Hf O Al O Dy O O O Dy O O Al", "tags": "0101110001010011111010110011101101100000001000010100000110111011010100112212122211112121211122221212111212221122211211221221111211121221222112121111111111", "positions_angstrom": [[4.548, 9.423, 6.52], [9.896, 3.532, 9.54], [1.286, 8.733, 9.129], [0.373, 2.31, 10.08], [9.01, 0.724, 14.375], [3.602, 1.161, 10.92], [8.358, 1.677, 8.69], [8.595, 7.397, 7.984], [8.01, 4.345, 7.796], [4.085, 5.475, 10.291], [7.079, 8.586, 6.031], [10.036, 1.478, 11.148], [4.397, 6.359, 8.907], [4.321, 5.8, 7.411], [6.678, 9.574, 16.887], [10.168, 1.508, 15.161], [8.894, 8.524, 10.354], [5.09, 8.168, 13.554], [9.219, 5.62, 11.702], [0.946, 1.65, 8.672], [9.369, 7.302, 9.384], [2.76, 8.645, 8.442], [5.974, 1.542, 9.944], [3.617, 4.791, 14.269], [8.089, 6.135, 5.804], [7.242, 4.876, 6.451], [8.098, 9.459, 12.759], [4.457, 2.196, 9.977], [6.757, 1.348, 13.235], [6.336, 0.711, 5.548], [6.536, 7.973, 11.328], [2.468, 5.483, 10.509], [6.229, 2.314, 7.588], [9.496, 2.116, 16.518], [2.669, 4.431, 12.93], [0.662, 1.818, 7.062], [0.393, 9.435, 6.454], [3.767, 2.085, 8.522], [6.037, 2.273, 5.99], [2.039, 2.406, 6.486], [8.977, 3.139, 8.259], [6.831, 1.205, 8.588], [2.926, 10.152, 11.325], [0.237, 0.528, 6.156], [6.647, 10.227, 7.967], [4.456, 2.57, 5.849], [3.451, 2.866, 7.105], [8.067, 8.276, 11.737], [1.895, 8.942, 6.013], [1.705, 4.587, 11.603], [9.952, 2.892, 6.977], [6.951, 3.549, 5.479], [3.434, 4.455, 7.387], [9.718, 8.455, 5.861], [8.378, 7.651, 6.396], [4.525, 3.846, 10.34], [1.538, 3.07, 11.013], [3.227, 8.516, 6.868], [2.326, 10.415, 12.759], [0.254, 5.183, 11.995], [4.074, 8.988, 11.24], [3.613, 6.975, 6.54], [3.549, 5.813, 17.624], [4.664, 6.326, 11.565], [6.135, 9.835, 6.47], [8.951, 5.918, 10.136], [0.512, 7.299, 9.306], [8.783, 6.979, 12.464], [0.296, 9.447, 8.068], [5.799, 5.492, 6.845], [5.047, 7.908, 11.966], [1.65, 9.643, 10.411], [1.521, 10.493, 20.992], [5.356, 8.747, 20.512], [1.297, 6.949, 18.873], [0.152, 10.497, 22.464], [3.151, 8.612, 16.107], [9.358, 1.743, 22.092], [1.52, 6.993, 20.99], [9.358, 8.742, 22.094], [2.962, 3.757, 15.311], [9.214, 3.46, 18.649], [0.994, 0.558, 15.244], [5.802, 8.21, 16.465], [5.401, 6.996, 22.471], [7.051, 5.065, 14.072], [8.213, 10.493, 22.52], [5.266, 5.132, 18.415], [2.633, 1.743, 20.708], [10.244, 5.3, 18.43], [1.214, 3.704, 18.908], [6.334, 5.034, 16.716], [0.153, 6.996, 22.465], [8.212, 3.494, 22.519], [4.105, 8.742, 22.096], [6.769, 6.993, 20.997], [8.213, 4.51, 12.387], [0.106, 5.249, 20.507], [5.698, 2.078, 14.769], [7.881, 1.744, 20.708], [6.567, 10.452, 15.478], [9.202, 0.285, 18.577], [7.836, 3.479, 17.107], [1.52, 3.493, 20.991], [2.144, 10.398, 16.869], [8.212, 6.992, 22.521], [5.401, 10.495, 22.469], [7.882, 5.244, 20.708], [5.155, 4.17, 13.979], [5.198, 1.635, 18.376], [7.883, 8.743, 20.708], [5.401, 3.495, 22.471], [4.105, 5.243, 22.097], [1.61, 1.973, 17.146], [1.048, 5.358, 16.776], [4.106, 1.742, 22.098], [7.602, 6.827, 17.049], [6.506, 6.711, 18.783], [0.106, 8.748, 20.508], [5.355, 5.248, 20.513], [8.858, 5.201, 16.877], [0.152, 3.495, 22.463], [2.96, 3.494, 22.519], [3.818, 0.507, 17.668], [3.974, 1.324, 14.688], [10.457, 1.815, 18.427], [6.578, 3.472, 18.86], [6.77, 10.492, 20.997], [6.384, 10.431, 18.24], [4.048, 3.354, 18.319], [6.16, 2.237, 16.693], [2.961, 10.493, 22.519], [2.067, 7.072, 17.065], [0.106, 1.748, 20.506], [2.634, 8.744, 20.704], [0.756, 8.723, 16.942], [9.357, 5.243, 22.093], [6.769, 3.494, 20.997], [5.354, 1.749, 20.513], [2.431, 3.806, 17.267], [1.236, 10.458, 18.757], [2.96, 6.993, 22.518], [9.966, 8.989, 18.463], [2.633, 5.244, 20.706], [4.518, 7.905, 15.194], [9.192, 7.065, 18.486], [8.807, 2.269, 12.696], [3.705, 6.289, 14.842], [7.659, 3.423, 14.886], [0.083, 2.628, 14.034], [2.19, 1.789, 13.643], [8.155, 8.861, 17.039], [7.501, 6.648, 14.976], [7.519, 10.423, 14.009]]}, "structure_after_r2SCAN": {"cell_angstrom": [10.5, 10.5, 28.0], "elements": "O O Si Si O O O O O Si O O O Si Si Si O O Si O Si O O Si O Si O Si O O O O O O O Si Si O Si O Si Si Si O O O Si Si O Si O O O O Si O O Si O O O O O O Si O O O O O Si O Hf O O O O Hf Hf Hf O O O O O Hf O Hf O Hf O O O O Hf Hf O O Hf O O O Hf Hf Hf O O O O Hf O O Hf O O Hf Hf O O O O O O O O Hf O Hf O O O O Hf O O O Hf Hf O Hf O O Hf O Al O Dy O O O Dy O O Al", "tags": "0101110001010011111010110011101101100000001000010100000110111011010100112212122211112121211122221212111212221122211211221221111211121221222112121111111111", "positions_angstrom": [[4.548, 9.423, 6.52], [9.891, 3.504, 9.549], [1.286, 8.733, 9.129], [0.348, 2.261, 10.082], [9.005, 0.64, 14.281], [3.59, 1.154, 10.922], [8.358, 1.677, 8.69], [8.595, 7.397, 7.984], [8.01, 4.345, 7.796], [4.054, 5.445, 10.266], [7.079, 8.586, 6.031], [10.01, 1.401, 11.113], [4.397, 6.359, 8.907], [4.321, 5.8, 7.411], [6.635, 9.489, 16.8], [10.152, 1.432, 15.071], [8.878, 8.47, 10.363], [5.041, 8.133, 13.495], [9.184, 5.531, 11.634], [0.946, 1.65, 8.672], [9.372, 7.279, 9.379], [2.76, 8.645, 8.442], [5.968, 1.532, 9.938], [3.593, 4.723, 14.197], [8.089, 6.135, 5.804], [7.242, 4.876, 6.451], [8.043, 9.327, 12.757], [4.451, 2.184, 9.979], [6.759, 1.263, 13.138], [6.336, 0.711, 5.548], [6.498, 7.874, 11.264], [2.429, 5.404, 10.416], [6.229, 2.314, 7.588], [9.442, 2.013, 16.416], [2.651, 4.411, 12.853], [0.662, 1.818, 7.062], [0.393, 9.435, 6.454], [3.767, 2.085, 8.522], [6.037, 2.273, 5.99], [2.039, 2.406, 6.486], [8.977, 3.139, 8.259], [6.831, 1.205, 8.588], [2.933, 10.124, 11.306], [0.237, 0.528, 6.156], [6.647, 10.227, 7.967], [4.456, 2.57, 5.849], [3.451, 2.866, 7.105], [8.02, 8.175, 11.715], [1.895, 8.942, 6.013], [1.675, 4.545, 11.55], [9.952, 2.892, 6.977], [6.951, 3.549, 5.479], [3.434, 4.455, 7.387], [9.718, 8.455, 5.861], [8.378, 7.651, 6.396], [4.531, 3.828, 10.334], [1.512, 3.004, 11.024], [3.227, 8.516, 6.868], [2.339, 10.34, 12.742], [0.228, 5.141, 11.942], [4.079, 8.967, 11.165], [3.613, 6.975, 6.54], [3.48, 5.708, 17.533], [4.581, 6.296, 11.55], [6.135, 9.835, 6.47], [8.951, 5.872, 10.072], [0.512, 7.299, 9.306], [8.713, 6.86, 12.422], [0.296, 9.447, 8.068], [5.799, 5.492, 6.845], [5.011, 7.869, 11.914], [1.643, 9.652, 10.396], [1.451, 10.378, 20.88], [5.286, 8.632, 20.401], [1.234, 6.851, 18.757], [0.083, 10.382, 22.353], [3.098, 8.521, 16.015], [9.288, 1.628, 21.981], [1.451, 6.878, 20.879], [9.288, 8.627, 21.983], [2.914, 3.678, 15.209], [9.152, 3.353, 18.544], [0.989, 0.498, 15.12], [5.747, 8.138, 16.386], [5.331, 6.881, 22.359], [7.01, 5.009, 13.975], [8.143, 10.378, 22.409], [5.202, 5.023, 18.306], [2.563, 1.628, 20.597], [10.182, 5.194, 18.321], [1.153, 3.605, 18.798], [6.273, 4.936, 16.602], [0.084, 6.881, 22.354], [8.143, 3.379, 22.408], [4.036, 8.627, 21.984], [6.7, 6.878, 20.885], [8.174, 4.408, 12.273], [0.036, 5.134, 20.396], [5.686, 2.018, 14.654], [7.811, 1.629, 20.597], [6.54, 10.382, 15.405], [9.158, 0.17, 18.467], [7.785, 3.381, 17.003], [1.451, 3.378, 20.88], [2.084, 10.294, 16.763], [8.142, 6.878, 22.41], [5.332, 10.38, 22.358], [7.812, 5.129, 20.596], [5.12, 4.108, 13.881], [5.146, 1.536, 18.264], [7.814, 8.628, 20.597], [5.332, 3.38, 22.36], [4.035, 5.128, 21.986], [1.544, 1.874, 17.047], [0.983, 5.257, 16.665], [4.036, 1.627, 21.986], [7.546, 6.732, 16.966], [6.435, 6.606, 18.672], [0.037, 8.633, 20.397], [5.285, 5.133, 20.402], [8.798, 5.1, 16.772], [0.083, 3.38, 22.352], [2.891, 3.379, 22.408], [3.776, 0.43, 17.504], [3.958, 1.317, 14.522], [10.394, 1.708, 18.324], [6.518, 3.368, 18.747], [6.7, 10.377, 20.886], [6.337, 10.339, 18.157], [3.991, 3.248, 18.194], [6.105, 2.15, 16.584], [2.891, 10.378, 22.408], [2.005, 6.963, 16.95], [0.036, 1.633, 20.395], [2.564, 8.629, 20.593], [0.696, 8.618, 16.823], [9.287, 5.128, 21.982], [6.7, 3.379, 20.885], [5.285, 1.634, 20.402], [2.367, 3.703, 17.17], [1.19, 10.344, 18.65], [2.89, 6.878, 22.407], [9.919, 8.872, 18.358], [2.563, 5.129, 20.595], [4.473, 7.83, 15.126], [9.128, 6.955, 18.392], [8.762, 2.216, 12.652], [3.677, 6.218, 14.768], [7.621, 3.358, 14.767], [0.044, 2.573, 13.96], [2.152, 1.764, 13.517], [8.104, 8.764, 16.949], [7.438, 6.575, 14.888], [7.502, 10.353, 13.955]]}, "notes_on_the_results": {"known_limit": "Where our DFT code holds a lanthanide's 4f shell in the core, it uses pslibrary's PAW files with an added f projector. That projector was set by agreement with VASP, so a repeat in VASP isn't wholly independent. "}, "run_times": ["melt and quench of 2 cells with the learned potential PET-MAD, 64 runs (154 atoms): 1,965 to 4,939 s each on 4 vCPUs (AMD EPYC, Intel Xeon).", "r²SCAN relaxation in our DFT code, 126 runs (154 atoms): 100 to 594 s each on 16 vCPUs (AMD EPYC, Intel Xeon).", "HSE06 single point in our DFT code, 4 runs (154 atoms): 413 to 609 s each on 16 vCPUs (AMD EPYC)."]}